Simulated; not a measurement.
{"material": "amorphous SiO₂/largely crystalline HfO₂ with an oxide layer of 50% La and 50% Zr, at 3.6×10¹⁴ cations/cm²", "family": "thinner and thicker dipole layers between amorphous silica and largely crystalline hafnia", "design": {"dopant": "La", "codopant": "Zr", "share": 50, "cations": 4}, "added_cations_1e14_per_cm2": {"La": 1.81, "Zr": 1.81}, "method": "Learned potentials made this structure. NEP89 quenched the two films, and PET-MAD relaxed them, and then, with every mass set to 25 u, melted the middle of the stack at 5000 K, held it at 3200 K for 4.5 ps, cooled it to 1400 K in 9 ps and then to 100 K, and relaxed it. r²SCAN at 500 eV (PAW, Γ point, dipole correction) then relaxed it for up to 12 steps, towards 0.12 eV/Å. Atoms tagged 0 stayed where the potentials put them, and those tagged 2 moved as one body. The undoped stacks' and crystalline oxides' values were calculated beforehand in the DFT code, with the same PAW files. A threshold shift is the vacuum step of a blank, which is the same stack with a layer of HfO₂, less this stack's. The blank's layer has as many cations as this one. What HSE06 adds to the blank is taken from a blank with eight. No cell was tested for whether bonds still join the silica to the hafnia.", "check_against_measurements": "At this dose the method failed its check. With La, Al and Y, mean shifts from the blank were 0.165 V off, where predicting no shift gives 0.166, though the three came out in the measured order. From the stack with no layer, which wasn't the check's zero, they were 0.05 V off. The measured values were interpolated or scaled from other doses, and the other elements and quantities are unchecked at this one. Measured with La alone, in other stacks: −55 mV for each 10¹⁴/cm² (Suarez-Segovia et al., IEEE Electron Device Letters), and −0.35 V from a cap of unknown dose (Sato et al., VLSI Symposium 2008). No measured shift was compared for Zr.", "limits": "There is no silicon channel, gate metal or fixed charge, and the layer was put at the interface by hand. The potentials have no explicit long-range electrostatics. PET-MAD's energies favour large dipoles more than r²SCAN's do, so it probably exaggerates differences between layers. The slab's free faces can set its gap. The melt's height is fixed by an assumed volume for each oxide, which the added thickness mostly repeats.", "note": "This is one small glass. Its step scatters from glass to glass by 0.6 to 1.2 V, depending on the layer, so only the mean of many is a prediction. A state's shares are as the DFT code divides it among the atoms, and another division would give other shares.", "zero_of_the_shifts": "The blank only adds HfO₂ to HfO₂, which should shift nothing, yet its vacuum step lies 0.21 ± 0.05 V from that of the stack with no layer, for an unknown cause. So the zero of these shifts is unsure by about that much, and those from the blank were mostly more negative than the measured ones.", "threshold_shift_of_all_cells_V": {"mean": -0.257, "standard_error": 0.071, "cells": 127, "mean_from_the_stack_with_no_layer": -0.046}, "r2SCAN": {"vacuum_step_hafnia_less_silica_eV": -1.165, "slab_gap_eV": 3.922, "highest_filled_state_shares": {"O": 0.95, "Si": 0.0, "Hf": 0.03, "Zr": 0.01, "La": 0.0}, "lowest_empty_state_shares": {"O": 0.41, "Si": 0.0, "Hf": 0.53, "Zr": 0.0, "La": 0.06}, "threshold_shift_V": -0.148, "largest_force_left_eV_per_angstrom": 0.227, "dopants": {"La": {"effective_coordination_number": 4.95, "oxygen_bond_angstrom": 2.401, "share_of_its_oxygens_on_Si": 0.25, "share_of_its_oxygens_on_Hf": 0.75}, "Zr": {"effective_coordination_number": 5.93, "oxygen_bond_angstrom": 2.098, "share_of_its_oxygens_on_Si": 0.23, "share_of_its_oxygens_on_Hf": 0.85}}, "Si_O_Si_bridges": 44, "oxygens_on_one_Si": 8, "O_O_bonds": 0}, "structure_from_the_learned_potentials": {"cell_angstrom": [10.5, 10.5, 28.0], "elements": "O Si O Si O O O Si Si Si Si O O O O O O O Si O O O O O O O O Si Si O O O Si Si Si Si O O O O O Si O Si Si O O Si O O O Si Si Si O O Si O O O O O O O O O O Si Si O O Si O O O O Hf O Hf O Hf O O O O O O O Hf O O O O Hf O Hf Hf Hf Hf Hf O O O O O O O O Hf Hf O O O O O O O O Hf Hf O O Hf O Hf O O Hf O Hf O Hf O O Hf O Hf O Hf Hf O Hf O O Zr O La O La O O O Zr O O", "tags": "11100011011101111000110011011101001011001111000111100000000100000100000112211211111112122112122122112222121111211122211212222222211211212212112211111111111", "positions_angstrom": [[9.381, 7.303, 12.291], [2.231, 1.735, 12.094], [7.286, 2.664, 10.112], [8.991, 2.382, 6.396], [5.299, 9.043, 7.296], [9.316, 6.219, 5.31], [7.577, 4.928, 17.621], [9.955, 1.111, 12.74], [4.609, 7.704, 7.878], [1.938, 4.592, 11.506], [7.485, 2.492, 11.736], [1.867, 9.755, 9.82], [9.418, 9.768, 7.658], [9.139, 10.204, 12.38], [6.929, 5.582, 9.642], [2.289, 3.312, 12.43], [4.359, 5.089, 9.596], [3.86, 3.095, 8.184], [1.38, 1.75, 6.755], [6.755, 5.609, 5.303], [0.415, 4.989, 11.915], [4.901, 7.543, 9.496], [10.026, 8.776, 5.309], [5.055, 3.831, 6.044], [6.921, 3.842, 12.348], [8.55, 0.516, 10.012], [8.08, 2.36, 7.75], [5.482, 6.107, 10.1], [10.24, 6.332, 11.322], [3.07, 2.42, 18.298], [10.437, 7.407, 7.508], [6.871, 0.987, 11.989], [5.292, 5.45, 5.976], [2.692, 6.386, 6.327], [2.553, 0.668, 9.396], [8.342, 5.941, 8.936], [5.614, 6.104, 11.756], [9.549, 5.725, 9.965], [0.071, 2.704, 6.669], [8.96, 0.892, 5.692], [2.022, 4.259, 9.897], [0.944, 8.823, 10.728], [2.937, 5.743, 12.027], [7.845, 10.308, 11.321], [9.948, 10.167, 6.16], [8.339, 5.241, 7.495], [8.464, 3.611, 5.477], [7.638, 1.473, 9.045], [7.056, 8.956, 11.278], [1.135, 9.134, 12.302], [2.775, 0.938, 13.355], [4.161, 2.634, 6.662], [5.199, 0.071, 7.81], [8.218, 5.172, 5.876], [0.951, 0.298, 6.157], [2.693, 2.35, 5.99], [10.4, 7.28, 5.877], [2.547, 5.174, 7.42], [3.906, 0.121, 8.789], [10.037, 8.852, 9.97], [8.208, 7.57, 8.777], [5.4, 6.366, 7.343], [3.919, 6.022, 5.293], [6.625, 0.3, 8.518], [1.715, 1.569, 8.319], [2.991, 1.501, 10.694], [4.995, 1.237, 6.684], [9.597, 8.398, 8.508], [3.162, 4.442, 8.748], [3.12, 7.67, 7.221], [1.366, 6.71, 5.476], [5.961, 4.959, 12.987], [4.104, 8.604, 13.568], [1.8, 9.676, 22.703], [1.802, 6.178, 22.707], [6.58, 5.921, 14.116], [3.507, 4.503, 15.024], [1.799, 2.676, 22.703], [7.282, 9.22, 16.411], [10.267, 4.364, 17.103], [9.955, 0.924, 18.465], [5.335, 5.957, 18.932], [5.636, 8.055, 16.065], [7.617, 7.642, 17.721], [2.725, 7.62, 17.248], [4.206, 4.428, 20.693], [1.705, 4.949, 15.836], [9.455, 4.434, 20.692], [2.951, 7.927, 22.278], [0.759, 1.187, 16.955], [0.801, 6.982, 13.939], [9.459, 7.926, 20.694], [3.405, 6.517, 14.725], [2.948, 0.927, 22.276], [6.726, 0.929, 20.89], [6.191, 6.183, 17.199], [0.365, 9.676, 21.173], [5.616, 6.178, 21.178], [3.57, 8.452, 15.645], [9.447, 8.073, 18.523], [9.452, 0.933, 20.691], [1.48, 4.428, 20.889], [9.492, 9.68, 22.641], [9.49, 2.681, 22.643], [10.382, 6.251, 18.981], [9.493, 6.178, 22.649], [8.334, 8.844, 14.785], [8.416, 10.073, 18.03], [1.221, 6.32, 17.202], [4.143, 4.164, 18.607], [6.73, 4.43, 20.887], [2.316, 4.896, 18.309], [8.351, 2.242, 18.394], [0.323, 9.662, 19.057], [4.202, 0.928, 20.693], [7.053, 6.178, 22.706], [4.243, 9.679, 22.651], [4.722, 4.718, 16.65], [6.646, 1.059, 18.386], [8.197, 0.929, 22.275], [4.696, 4.141, 13.514], [4.243, 6.176, 22.646], [8.202, 7.927, 22.277], [1.485, 7.928, 20.887], [2.948, 4.426, 22.277], [7.049, 2.68, 22.704], [6.733, 7.927, 20.889], [5.612, 2.679, 21.177], [7.051, 9.677, 22.704], [10.237, 8.596, 13.805], [8.958, 2.351, 12.451], [5.613, 9.677, 21.178], [5.502, 10.031, 19.009], [10.34, 7.775, 16.844], [0.363, 2.678, 21.174], [5.596, 2.661, 19.029], [8.2, 4.429, 22.277], [1.477, 0.927, 20.886], [1.914, 0.669, 15.107], [0.365, 6.179, 21.177], [0.268, 2.716, 19.073], [9.089, 4.183, 18.591], [4.208, 7.934, 20.696], [4.239, 2.678, 22.645], [2.506, 7.386, 13.028], [0.689, 1.344, 11.733], [3.18, 0.102, 18.62], [0.002, 0.722, 14.215], [6.379, 8.043, 13.209], [3.406, 10.37, 16.354], [2.602, 2.64, 15.533], [1.145, 7.187, 10.821], [1.484, 3.227, 17.179], [6.439, 0.512, 16.532], [1.678, 9.138, 14.861]]}, "structure_after_r2SCAN": {"cell_angstrom": [10.5, 10.5, 28.0], "elements": "O Si O Si O O O Si Si Si Si O O O O O O O Si O O O O O O O O Si Si O O O Si Si Si Si O O O O O Si O Si Si O O Si O O O Si Si Si O O Si O O O O O O O O O O Si Si O O Si O O O O Hf O Hf O Hf O O O O O O O Hf O O O O Hf O Hf Hf Hf Hf Hf O O O O O O O O Hf Hf O O O O O O O O Hf Hf O O Hf O Hf O O Hf O Hf O Hf O O Hf O Hf O Hf Hf O Hf O O Zr O La O La O O O Zr O O", "tags": "11100011011101111000110011011101001011001111000111100000000100000100000112211211111112122112122122112222121111211122211212222222211211212212112211111111111", "positions_angstrom": [[9.402, 7.24, 12.371], [2.322, 1.732, 11.99], [7.174, 2.735, 10.059], [8.991, 2.382, 6.396], [5.299, 9.043, 7.296], [9.316, 6.219, 5.31], [7.493, 5.05, 17.143], [10.062, 1.358, 12.606], [4.609, 7.704, 7.878], [1.938, 4.561, 11.474], [7.566, 2.698, 11.658], [1.885, 9.799, 9.949], [9.418, 9.768, 7.658], [9.214, 10.43, 12.468], [6.921, 5.582, 9.623], [2.299, 3.299, 12.432], [4.347, 5.099, 9.603], [3.86, 3.095, 8.184], [1.38, 1.75, 6.755], [6.755, 5.609, 5.303], [0.453, 5.022, 11.939], [4.904, 7.55, 9.493], [10.026, 8.776, 5.309], [5.055, 3.831, 6.044], [7.185, 4.105, 12.319], [8.524, 0.614, 10.06], [8.08, 2.36, 7.75], [5.483, 6.112, 10.083], [10.216, 6.324, 11.329], [2.867, 2.618, 18.077], [10.437, 7.407, 7.508], [6.96, 1.237, 12.109], [5.292, 5.45, 5.976], [2.692, 6.386, 6.327], [2.563, 0.683, 9.4], [8.342, 5.941, 8.936], [5.635, 6.164, 11.735], [9.539, 5.709, 9.977], [0.071, 2.704, 6.669], [8.96, 0.892, 5.692], [1.999, 4.242, 9.874], [0.892, 8.859, 10.786], [2.965, 5.688, 11.984], [7.888, 10.514, 11.464], [9.948, 10.167, 6.16], [8.339, 5.241, 7.495], [8.464, 3.611, 5.477], [7.596, 1.507, 9.052], [7.08, 9.172, 11.411], [0.977, 9.034, 12.383], [2.892, 0.868, 13.18], [4.161, 2.634, 6.662], [5.199, 0.071, 7.81], [8.218, 5.172, 5.876], [0.951, 0.298, 6.157], [2.693, 2.35, 5.99], [10.4, 7.28, 5.877], [2.547, 5.174, 7.42], [3.906, 0.121, 8.789], [10.022, 8.872, 9.969], [8.208, 7.57, 8.777], [5.4, 6.366, 7.343], [3.919, 6.022, 5.293], [6.625, 0.3, 8.518], [1.715, 1.569, 8.319], [3.102, 1.612, 10.597], [4.995, 1.237, 6.684], [9.597, 8.398, 8.508], [3.162, 4.442, 8.748], [3.12, 7.67, 7.221], [1.366, 6.71, 5.476], [6.02, 5.021, 12.951], [3.78, 8.577, 13.352], [1.656, 9.867, 22.259], [1.657, 6.369, 22.263], [6.392, 5.988, 14.203], [3.462, 4.4, 14.646], [1.654, 2.866, 22.26], [6.984, 9.406, 16.198], [10.157, 4.551, 16.616], [9.78, 1.08, 18.081], [5.21, 6.1, 18.431], [5.398, 8.188, 15.766], [7.463, 7.766, 17.373], [2.28, 7.67, 16.897], [4.061, 4.619, 20.25], [1.535, 4.676, 15.179], [9.31, 4.625, 20.248], [2.807, 8.118, 21.835], [0.767, 1.232, 16.727], [0.74, 6.913, 14.227], [9.314, 8.117, 20.25], [3.288, 6.48, 14.622], [2.803, 1.117, 21.832], [6.582, 1.12, 20.446], [6.089, 6.236, 16.647], [0.221, 9.867, 20.73], [5.472, 6.369, 20.734], [3.322, 8.48, 15.496], [9.336, 8.193, 18.026], [9.307, 1.124, 20.247], [1.336, 4.619, 20.445], [9.347, 9.871, 22.198], [9.345, 2.871, 22.199], [10.164, 6.399, 18.441], [9.349, 6.369, 22.205], [8.011, 8.978, 14.566], [8.272, 10.238, 17.645], [0.918, 6.297, 16.291], [3.962, 4.388, 18.174], [6.586, 4.62, 20.444], [2.16, 5.066, 17.633], [8.222, 2.432, 17.96], [0.169, 9.799, 18.629], [4.057, 1.118, 20.249], [6.908, 6.368, 22.262], [4.098, 9.87, 22.207], [4.667, 4.707, 16.253], [6.486, 1.321, 17.975], [8.053, 1.119, 21.831], [4.811, 4.032, 13.25], [4.098, 6.366, 22.203], [8.057, 8.118, 21.834], [1.341, 8.118, 20.444], [2.803, 4.616, 21.834], [6.905, 2.871, 22.261], [6.588, 8.117, 20.445], [5.468, 2.87, 20.733], [6.907, 9.867, 22.26], [10.063, 8.515, 14.014], [9.131, 2.572, 12.096], [5.469, 9.868, 20.734], [5.416, 10.21, 18.572], [9.98, 7.913, 16.159], [0.218, 2.869, 20.73], [5.435, 2.884, 18.61], [8.055, 4.619, 21.833], [1.332, 1.118, 20.443], [1.917, 0.778, 14.899], [0.22, 6.37, 20.734], [0.102, 2.916, 18.634], [9.004, 4.398, 18.138], [4.063, 8.124, 20.252], [4.095, 2.868, 22.202], [2.321, 7.295, 12.943], [0.8, 1.326, 11.56], [2.949, 0.302, 18.296], [0.127, 1.38, 14.097], [6.101, 8.17, 13.128], [3.378, 10.387, 16.121], [2.779, 2.594, 15.387], [1.122, 7.199, 10.821], [1.368, 3.312, 16.794], [6.294, 0.763, 16.138], [1.404, 9.308, 14.795]]}, "run_times": ["melt and quench of 2 cells with the learned potential PET-MAD, 64 runs (155 atoms): 3,767 to 5,596 s each on 4 vCPUs (AMD EPYC, Intel Xeon).", "r²SCAN relaxation, 128 runs (155 atoms): 109 to 782 s each on 16 vCPUs (AMD EPYC, Intel Xeon).", "HSE06 single point, 3 runs (155 atoms): 532 to 714 s each on 16 vCPUs (AMD EPYC, Intel Xeon)."]}